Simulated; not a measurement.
{"formula": "PdAsO4", "space_group": "C2/c", "property": "effective masses", "method": {"name": "r²SCAN without spin–orbit coupling or phonons, as the bare bands' conductivity masses, averaged over each edge's carriers at 300 K", "program": "The DFT code and BoltzTraP2 26.3.1"}, "notes": ["A carrier's mass is the harmonic mean over directions.", "The distance to the next band is the least at one k-point, among the states within 0.1 eV of the edge.", "The moments are held in their order, which a real crystal may have lost at 300 K. Another order, even of nearly the same energy, can halve or double a heavy mass.", "The remaining notes are on the crystal's structure and ground state.", "r²SCAN can choose the wrong magnetic order, or give one to a crystal that really has none."], "caution": "Some of these results are doubtful; see the notes after them.", "structure": {"cell": {"a": 8.072, "b": 5.688, "c": 7.819, "beta": 96.58}, "sites": [["Pd", "4c", 0.25, 0.25, 0], ["As", "4e", 0, 0.0705, 0.25], ["O", "8f", 0.021, 0.2355, 0.0746], ["O", "8f", 0.1755, 0.1034, 0.7837]], "relaxed_in": "r²SCAN", "starting_structure": "a calculated one from the Alexandria database"}, "values": {"electron_mass_mₑ": 16, "electron_masses_by_direction_mₑ": {"at 16° from the normal to the ab plane": 10, "at 16° from a": 22, "along b": 24}, "electron_density_of_states_mass_mₑ": 14, "effective_density_of_conduction_states_at_300_K_per_cm3": 1.3e+21, "distance_to_the_next_conduction_band_of_its_spin_eV": 0.0, "hole_mass_mₑ": 4.2, "hole_masses_by_direction_mₑ": {"at 6° from [10−1]": 2.1, "at 7° from [101]": 7.3, "along b": 10}, "hole_density_of_states_mass_mₑ": 8.0, "effective_density_of_valence_states_at_300_K_per_cm3": 5.6e+20, "distance_to_the_next_valence_band_of_its_spin_eV": 0.0}, "ground_state": {"method": "r²SCAN", "program": "dft", "energy_above_hull_meV_per_atom": 116, "magnetic_order": "antiferromagnetic"}, "notes_on_the_results": {"notes": ["The gap of these bands, 0.30 eV, is well under HSE06's, 1.63, but HSE06 can overstate the gaps of such compounds, so either may be the nearer.", "The real crystal may be a metal, without these band edges.", "The magnetic cell is twice as large as the crystal's primitive cell. That folds the bands, so the next band can be the same one, brought from another wavevector.", "The remaining notes are on the crystal's structure and ground state.", "Without a U, the gap in r²SCAN of a compound with moments on an open d shell can be several times too narrow."], "on_the_method": {"known_error": "We have no test on magnets or on bands as narrow as its electrons' and holes', whose masses depend strongly on the functional, and whose real carriers often hop as small polarons."}}, "run_times": {"this_property": ["r²SCAN single point with band energies, 7 runs (24 atoms, 250 k-points, spin-polarised): from 25 s (bands at 55 k-points) to 1.7 min (bands at 320 k-points) on 16 vCPUs, summing to 7.5 min.", "BoltzTraP2, band interpolation and Boltzmann transport (24 atoms, 14 bands, 607 irreducible k-points): 27 s on 4 vCPUs (Intel Xeon).", "Together these used 2.0 vCPU-hours."]}}